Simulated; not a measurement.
{"formula": "SrYPt10", "space_group": "Pmmm", "property": "orbital make-up of the electronic states", "method": {"name": "r²SCAN, with Löwdin's projections of the states", "program": "our DFT code", "known_error": "In our tests on 61 crystals, our DFT code and VASP agreed within 0.05 eV on a centre and 1 point on a share nine times in ten, but another choice of orbitals often changes a share by 10 to 60% of itself, and typically moves a centre by 0.1 eV, or by 0.3 for an early metal's d and 0.7 for a metal's p."}, "notes": ["Our DFT code projects the states on free atoms' orbitals, made orthogonal by Löwdin's method, and our own script averages over energy, so counts and shares are approximate.", "A shell's centre is the mean energy of the middle 80% of its filled states, over all its element's atoms, and its marks are the means around their 10% and 90% points. Its count includes its share of the bonds, so a formally empty shell has one too.", "Energies are from the Fermi level, and states are counted down to −12 eV, or −17 for Y 4d. A shell may have gaps between its marks, so its centre is a mean and needn't be a level. Weight in a distant band can pull a mark far out, and the centre too.", "Densities of states are of both spins, and are converged to about 5%, except beside narrow peaks and in dips. Those at the Fermi level are averaged over about 0.1 eV, so beside a steep edge they take in its tail.", "The rest of the states lies in shells that aren't named, such as most elements' outer s, or in no orbital, as between the atoms. Most metals' empty p shells aren't projected on, so their neighbours' counts and shares take in part of that weight.", "The empty d shell of Sr is projected on for the shares, and not for the counts.", "The d shells of Sr and Y are wide enough to take in part of the neighbours' states, so their weight in the filled states and at the Fermi level can be too high.", "These states are calculated without spin–orbit coupling, which would split Pt 5d."], "structure": {"cell": {"a": 4.401, "b": 5.375, "c": 9.315}, "sites": [["Sr", "1a", 0, 0, 0], ["Y", "1g", 0, 0.5, 0.5], ["Pt", "1d", 0.5, 0, 0.5], ["Pt", "1f", 0.5, 0.5, 0], ["Pt", "2q", 0, 0, 0.3386], ["Pt", "2r", 0, 0.5, 0.174], ["Pt", "4v", 0.5, 0.2522, 0.2545]], "relaxed_in": "r²SCAN", "starting_structure": "a calculated one from the Alexandria database"}, "values": {"filled_shells": {"Y 4d": {"electrons_per_atom": 1.8, "centre_eV": -3.28, "lower_mark_eV": -6.1, "upper_mark_eV": -0.9}, "Pt 5d": {"electrons_per_atom": 9.0, "centre_eV": -3.32, "lower_mark_eV": -5.8, "upper_mark_eV": -1.0}}, "states_at_the_fermi_level_per_eV_per_atom": 0.65, "mean_states_per_eV_per_atom_in_ranges_from_the_fermi_level": {"−1.5 to 0 eV": 1.04, "−0.3 to 0 eV": 0.56, "0 to 0.3 eV": 0.64, "0 to 1.5 eV": 0.46}, "shares_at_the_fermi_level_percent": {"Pt 5d": 83, "Y 4d": 3, "Sr 4d": 2, "the rest": 13}, "states_at_the_fermi_level_per_eV_per_atom_of_its_element": {"Sr 4d": 0.13, "Y 4d": 0.2, "Pt 5d": 0.65}}, "ground_state": {"method": "r²SCAN", "program": "our DFT code", "energy_above_hull_meV_per_atom": 0, "magnetic_order": "none"}, "notes_on_the_results": {"notes": ["Within 1.5 eV of the Fermi level the density of states, per eV and atom and averaged over about 0.1 eV, is highest (2.09) at the lower end of that range. Within 1.5 eV of the Fermi level it is lowest (0.23) at +0.85 eV."]}, "run_times": {"this_property": ["Our DFT code, r²SCAN single point with density of states, 2 runs (12 atoms, 224 k-points, 1,260-point k-mesh for the density of states): 37 to 41 s each on 16 vCPUs (AMD EPYC).", "Of these, the runs added for the analysis of the shells (methods run: r²SCAN) used 11 vCPU-minutes.", "Of these, the runs added for the analysis of the Fermi level (methods run: r²SCAN) used 9.9 vCPU-minutes.", "A calculation may also rest on runs that weren't added for it."]}}